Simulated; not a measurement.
{"formula": "SrZn2O3", "space_group": "Immm", "property": "point defect", "of": {"defect": "Al on Zn's site"}, "method": {"name": "HSE06 supercell at one k-point, with the atoms held where r²SCAN left them after a search in PBEsol, and corrected for its size", "program": "VASP 6.6.1, with our DFT code for the band gap and the permittivities, and pydefect 0.10.1 for the correction", "known_error": "Twenty donors' levels were 0.13 eV from measured ones on average, but the eight deeper than 0.1 eV were 0.3 off and the worst 1.2."}, "notes": ["Charges from +1 to −1 were calculated, in a supercell of 54 atoms whose images lie 9.6 Å apart. There, at one mean-value k-point, away from Γ, VASP relaxed eleven defect structures with PBEsol, and then, with r²SCAN, the best at each charge that the defect held. A relaxation stops, often at its first step in the second functional, once it is predicted to gain under 4 meV more in the first or 8 meV in the second, and that gain is counted. One that runs out of steps may have up to 50 meV left. The size correction (after Kumagai and Oba) uses a static permittivity of 13 to 31 by axis.", "Only the nearest neighbours are listed, so longer bonds may be left out.", "The remaining notes are on the crystal's structure and ground state.", "The gap of an oxide of Zn, Cd, In or tetravalent Sn in r²SCAN is often half the real one."], "caution": "Some of these results are doubtful; see the notes after them.", "structure": {"cell": {"a": 3.322, "b": 4.261, "c": 10.433}, "sites": [["Sr", "2a", 0, 0, 0], ["Zn", "4i", 0, 0, 0.3119], ["O", "2c", 0.5, 0.5, 0], ["O", "4j", 0.5, 0, 0.1986]], "relaxed_in": "r²SCAN", "starting_structure": "a calculated one from the Open Quantum Materials Database"}, "values": {"host_band_gap_eV": 2.98, "stable_charges": [1, 0], "transition_levels": [{"charges": "+1/0", "above_valence_band_eV": 2.97, "below_conduction_band_eV": 0.01, "kind": "shallow donor"}]}, "ground_state": {"method": "r²SCAN", "program": "our DFT code", "energy_above_hull_meV_per_atom": 33, "magnetic_order": "none"}, "notes_on_the_results": {"notes": ["VASP then ran HSE06 on two of the defect's structures and on the perfect cell, with the atoms held. Those are the states that were stable in r²SCAN or might become so, and the hybrid hasn't tested any other charge. The valence-band top is the perfect cell's highest level, moved by r²SCAN's step from its k-point to the true top, and the gap of 3.0 eV is HSE06's by our DFT code.", "As the Fermi level rises through the gap, the defect's charge goes from +1 to 0. (+1/0) is shallow: no deeper state of its electron was found, and a hydrogen-like model with a calculated band mass of 0.31 free-electron masses binds it by roughly 0.01 eV. No negative state was found to be stable in the gap.", "Counting from the valence-band top, the study from r²SCAN's energies, in the same gap, has (+1/0) shallow, about 0.01 eV from the conduction-band bottom by a hydrogen-like model.", "At a charge of +1, it has 5 O at 1.80 to 1.95 Å, where Zn had 5 O at 1.96 to 2.13 Å.", "In HSE06 some of the charge is in a band at a charge of 0, so that state is left out.", "At a charge of −1 the extra electrons spread widely from each of the search's usual starting structures that settled in PBEsol, whose conduction band lies too low. So four distorted starting structures were relaxed again at a k-point where that band lies 0.81 eV higher. The lowest structure that kept those electrons localised was relaxed in r²SCAN at the usual k-point, but gave no such state there. A DX centre isn't ruled out.", "These further numbers aren't settled. A state at a charge of 0 isn't counted, since some of the charge is in a band. If it is counted, then by HSE06's own states, at +1 and 0, (+1/0) lies 0.51 eV inside the conduction band. The energy of so spread an electron depends on the cell. At its one k-point, the perfect crystal's lowest empty level lies 0.86 eV above the conduction-band bottom, and the electron gains up to 0.20 eV by exchange with itself.", "A shallow level's depth isn't the hybrid's own, since the model takes its mass and permittivity from the study in r²SCAN. HSE06 often makes so wide a gap too narrow, by a few tenths of an eV or, in the widest, by over 2 eV, so levels may lie further from one edge or both than is given, and one just inside the true gap may be missed."]}, "run_times": {"this_property": ["Our DFT code, r²SCAN single point (6 atoms, 144 k-points): 5 s on 4 vCPUs (AMD EPYC).", "Our DFT code, HSE06 single point with band energies (6 atoms, 144 k-points, bands at 1 k-point): 15 s on 16 vCPUs (AMD EPYC).", "Our DFT code, r²SCAN single point with band energies (6 atoms, 243 k-points, bands at 4 k-points): 7 s on 4 vCPUs (AMD EPYC).", "Our DFT code, r²SCAN DFPT Γ-point phonons, permittivity and Born charges with their ground state (6 atoms, 200 k-points, further k-points of its own for the field's response): 13 s on 16 vCPUs (AMD EPYC).", "pydefect, finite-size charge corrections, 13 runs: 2 to 3 s each on 4 vCPUs, summing to 32 s.", "Its runs, timed or not, include those on the perfect crystal, and the semilocal search for the defect's structures."]}}